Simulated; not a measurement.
{"formula": "Li2VO(SO4)2", "space_group": "I4cm", "property": "infrared spectrum", "method": {"name": "r²SCAN+U (U = 1 eV on V), from the harmonic vibrations at Γ and the Born charges, with those charges from Berry phases, and with the electronic permittivity in HSE06", "program": "dft", "known_error": "In our tests of r²SCAN on 200 measured infrared and Raman lines of 41 crystals, half of the frequencies were within 1.6% and nine in ten within 7%, soft ones worst, but no intensity was compared with a measurement; none of those tests was on a magnet."}, "notes": ["In our tests HSE06's electronic permittivity was 5% below the measured one in MnO, and 7 to 25% below PBEsol+U's in four oxides.", "By symmetry, the optical modes are 7B1 + 11B2, seen in Raman spectra alone; 12A1 + 21E, seen in both Raman and infrared spectra; and 9A2, seen in neither.", "Only a few kinds of bond are examined in naming a mode's motion, so it may also stretch others.", "The lines are at their harmonic, transverse frequencies. Stability away from Γ wasn't calculated. Intensities are areas, averaged over directions and for a mole of the formula as it's written. A relative one has the largest as 100, and is null where symmetry forbids the line. Brackets give the direction of the field that is absorbed. Only the main shares of the kinetic energy are given.", "The remaining notes are on the crystal's structure and ground state.", "r²SCAN+U can choose the wrong magnetic order, or give one to a crystal that really has none.", "A U can give moments to a compound with one d electron that really has none, as it does the metal SrVO₃, and VO₂, whose ions really pair."], "values": {"infrared_active_lines": 33, "strongest_line_cm-1": 961, "its_intensity_km_per_mol": 3497, "total_intensity_km_per_mol": 9423, "highest_polar_longitudinal_frequency_cm-1": 1346, "lines": [{"frequency_cm-1": 49, "symmetry": "A2", "relative_intensity": null, "raman_active": false, "kinetic_energy": "V 53%, O 47%"}, {"frequency_cm-1": 66, "symmetry": "E (⊥ c)", "relative_intensity": 0, "raman_active": true, "kinetic_energy": "O 91%"}, {"frequency_cm-1": 96, "symmetry": "B2", "relative_intensity": null, "raman_active": true, "kinetic_energy": "O 84%, S 16%"}, {"frequency_cm-1": 101, "symmetry": "E (⊥ c)", "relative_intensity": 0, "raman_active": true, "kinetic_energy": "O 72%, S 21%"}, {"frequency_cm-1": 107, "symmetry": "A1 (∥ c)", "relative_intensity": 0, "raman_active": true, "kinetic_energy": "O 79%"}, {"frequency_cm-1": 126, "symmetry": "B1", "relative_intensity": null, "raman_active": true, "kinetic_energy": "O 90%"}, {"frequency_cm-1": 131, "symmetry": "A2", "relative_intensity": null, "raman_active": false, "kinetic_energy": "O 77%"}, {"frequency_cm-1": 142, "symmetry": "E (⊥ c)", "relative_intensity": 0, "raman_active": true, "kinetic_energy": "O 84%"}, {"frequency_cm-1": 149, "symmetry": "B2", "relative_intensity": null, "raman_active": true, "kinetic_energy": "O 66%, S 28%"}, {"frequency_cm-1": 155, "symmetry": "E (⊥ c)", "relative_intensity": 0, "raman_active": true, "kinetic_energy": "O 74%"}, {"frequency_cm-1": 158, "symmetry": "A1 (∥ c)", "relative_intensity": 0, "raman_active": true, "kinetic_energy": "O 63%, S 28%"}, {"frequency_cm-1": 185, "symmetry": "B1", "relative_intensity": null, "raman_active": true, "kinetic_energy": "O 80%"}, {"frequency_cm-1": 197, "symmetry": "A2", "relative_intensity": null, "raman_active": false, "kinetic_energy": "O 71%, Li 18%"}, {"frequency_cm-1": 201, "symmetry": "E (⊥ c)", "relative_intensity": 0, "raman_active": true, "kinetic_energy": "O 74%"}, {"frequency_cm-1": 219, "symmetry": "B2", "relative_intensity": null, "raman_active": true, "kinetic_energy": "O 75%, S 24%"}, {"frequency_cm-1": 225, "symmetry": "A1 (∥ c)", "relative_intensity": 0, "raman_active": true, "kinetic_energy": "O 52%, V 39%"}, {"frequency_cm-1": 232, "symmetry": "E (⊥ c)", "relative_intensity": 0, "raman_active": true, "kinetic_energy": "O 78%"}, {"frequency_cm-1": 270, "symmetry": "E (⊥ c)", "relative_intensity": 2, "raman_active": true, "kinetic_energy": "O 82%"}, {"frequency_cm-1": 317, "symmetry": "A2", "relative_intensity": null, "raman_active": false, "kinetic_energy": "Li 62%, O 37%"}, {"frequency_cm-1": 319, "symmetry": "B1", "relative_intensity": null, "raman_active": true, "kinetic_energy": "Li 61%, O 39%"}, {"frequency_cm-1": 320, "symmetry": "E (⊥ c)", "relative_intensity": 3, "raman_active": true, "kinetic_energy": "V 39%, Li 33%, O 27%"}, {"frequency_cm-1": 336, "symmetry": "B1", "relative_intensity": null, "raman_active": true, "kinetic_energy": "O 62%, Li 22%, S 16%"}, {"frequency_cm-1": 343, "symmetry": "E (⊥ c)", "relative_intensity": 15, "raman_active": true, "kinetic_energy": "Li 66%, O 22%"}, {"frequency_cm-1": 357, "symmetry": "E (⊥ c)", "relative_intensity": 4, "raman_active": true, "kinetic_energy": "Li 54%, O 24%, V 21%"}, {"frequency_cm-1": 383, "symmetry": "A2", "relative_intensity": null, "raman_active": false, "kinetic_energy": "O 64%, Li 19%"}, {"frequency_cm-1": 390, "symmetry": "B2", "relative_intensity": null, "raman_active": true, "kinetic_energy": "Li 81%, O 19%"}, {"frequency_cm-1": 401, "symmetry": "A1 (∥ c)", "relative_intensity": 7, "raman_active": true, "kinetic_energy": "Li 88%"}, {"frequency_cm-1": 420, "symmetry": "E (⊥ c)", "relative_intensity": 39, "raman_active": true, "kinetic_energy": "O 43%, V 30%, Li 24%"}, {"frequency_cm-1": 424, "symmetry": "E (⊥ c)", "relative_intensity": 0, "raman_active": true, "kinetic_energy": "Li 51%, O 33%, V 16%"}, {"frequency_cm-1": 448, "symmetry": "B1", "relative_intensity": null, "raman_active": true, "kinetic_energy": "O 99%"}, {"frequency_cm-1": 454, "symmetry": "A1 (∥ c)", "relative_intensity": 9, "raman_active": true, "kinetic_energy": "Li 81%, O 17%"}, {"frequency_cm-1": 456, "symmetry": "E (⊥ c)", "relative_intensity": 0, "raman_active": true, "kinetic_energy": "O 83%"}, {"frequency_cm-1": 476, "symmetry": "B2", "relative_intensity": null, "raman_active": true, "kinetic_energy": "Li 56%, O 41%"}, {"frequency_cm-1": 477, "symmetry": "A2", "relative_intensity": null, "raman_active": false, "kinetic_energy": "O 95%"}, {"frequency_cm-1": 482, "symmetry": "E (⊥ c)", "relative_intensity": 0, "raman_active": true, "kinetic_energy": "O 79%"}, {"frequency_cm-1": 490, "symmetry": "A1 (∥ c)", "relative_intensity": 0, "raman_active": true, "kinetic_energy": "O 97%"}, {"frequency_cm-1": 496, "symmetry": "B2", "relative_intensity": null, "raman_active": true, "kinetic_energy": "O 56%, Li 43%"}, {"frequency_cm-1": 593, "symmetry": "B2", "relative_intensity": null, "raman_active": true, "kinetic_energy": "O 72%, S 23%"}, {"frequency_cm-1": 602, "symmetry": "A2", "relative_intensity": null, "raman_active": false, "kinetic_energy": "O 78%, S 22%"}, {"frequency_cm-1": 605, "symmetry": "A1 (∥ c)", "relative_intensity": 0, "raman_active": true, "kinetic_energy": "O 63%, S 23%"}, {"frequency_cm-1": 610, "symmetry": "E (⊥ c)", "relative_intensity": 2, "raman_active": true, "kinetic_energy": "O 69%, S 23%"}, {"frequency_cm-1": 610, "symmetry": "B1", "relative_intensity": null, "raman_active": true, "kinetic_energy": "O 71%, S 27%"}, {"frequency_cm-1": 621, "symmetry": "E (⊥ c)", "relative_intensity": 3, "raman_active": true, "kinetic_energy": "O 72%, S 23%"}, {"frequency_cm-1": 684, "symmetry": "A1 (∥ c)", "relative_intensity": 0, "raman_active": true, "kinetic_energy": "O 71%, S 26%"}, {"frequency_cm-1": 700, "symmetry": "B2", "relative_intensity": null, "raman_active": true, "kinetic_energy": "O 74%, S 20%"}, {"frequency_cm-1": 701, "symmetry": "E (⊥ c)", "relative_intensity": 2, "raman_active": true, "kinetic_energy": "O 74%, S 19%"}, {"frequency_cm-1": 954, "symmetry": "B1", "relative_intensity": null, "raman_active": true, "kinetic_energy": "O 59%, S 41%", "motion": "stretches S–O"}, {"frequency_cm-1": 961, "symmetry": "E (⊥ c)", "relative_intensity": 100, "raman_active": true, "kinetic_energy": "O 63%, S 37%", "motion": "stretches S–O"}, {"frequency_cm-1": 988, "symmetry": "E (⊥ c)", "relative_intensity": 7, "raman_active": true, "kinetic_energy": "O 82%, S 17%", "motion": "stretches S–O"}, {"frequency_cm-1": 993, "symmetry": "B2", "relative_intensity": null, "raman_active": true, "kinetic_energy": "O 91%", "motion": "stretches S–O"}, {"frequency_cm-1": 996, "symmetry": "A1 (∥ c)", "relative_intensity": 2, "raman_active": true, "kinetic_energy": "O 91%", "motion": "stretches S–O"}, {"frequency_cm-1": 1007, "symmetry": "A2", "relative_intensity": null, "raman_active": false, "kinetic_energy": "O 61%, S 25%", "motion": "stretches S–O"}, {"frequency_cm-1": 1017, "symmetry": "A1 (∥ c)", "relative_intensity": 10, "raman_active": true, "kinetic_energy": "O 81%, V 19%"}, {"frequency_cm-1": 1103, "symmetry": "A2", "relative_intensity": null, "raman_active": false, "kinetic_energy": "O 69%, S 19%"}, {"frequency_cm-1": 1152, "symmetry": "E (⊥ c)", "relative_intensity": 23, "raman_active": true, "kinetic_energy": "O 63%, S 36%", "motion": "stretches S–O"}, {"frequency_cm-1": 1173, "symmetry": "B2", "relative_intensity": null, "raman_active": true, "kinetic_energy": "O 64%, S 36%", "motion": "stretches S–O"}, {"frequency_cm-1": 1184, "symmetry": "A1 (∥ c)", "relative_intensity": 2, "raman_active": true, "kinetic_energy": "O 63%, S 37%", "motion": "stretches S–O"}, {"frequency_cm-1": 1279, "symmetry": "A1 (∥ c)", "relative_intensity": 36, "raman_active": true, "kinetic_energy": "O 60%, S 40%", "motion": "stretches S–O"}, {"frequency_cm-1": 1303, "symmetry": "E (⊥ c)", "relative_intensity": 0, "raman_active": true, "kinetic_energy": "O 59%, S 41%", "motion": "stretches S–O"}, {"frequency_cm-1": 1312, "symmetry": "B2", "relative_intensity": null, "raman_active": true, "kinetic_energy": "O 59%, S 41%", "motion": "stretches S–O"}]}, "structure": {"cell": {"a": 8.809, "c": 8.732}, "sites": [["Li", "8c", 0.1116, 0.6116, 0], ["V", "4a", 0, 0, 0.1669], ["S", "8c", 0.1953, 0.6953, 0.6426], ["O", "4a", 0, 0, 0.3476], ["O", "8c", 0.1104, 0.6104, 0.5274], ["O", "8c", 0.1552, 0.6552, 0.7969], ["O", "16d", 0.1366, 0.1755, 0.6142]], "relaxed_in": "r²SCAN+U (U = 1 eV on V)", "starting_structure": "a calculated one from the Materials Cloud three-dimensional crystals database, as copied in the data set Massive Atomic Diversity"}, "ground_state": {"method": "r²SCAN+U", "program": "dft", "energy_above_hull_meV_per_atom": 1, "magnetic_order": "antiferromagnetic"}, "notes_on_the_results": {"notes": ["The Born charges, as means over directions and each element's atoms, are 1.16 for Li, 3.48 for V, 3.77 for S and −1.48 for O. A line's dipole needn't follow from the mean Born charges, since their principal values run from 3.13 to 4.76 for S and from −3.27 to −0.60 for O."]}, "run_times": {"this_property": ["r²SCAN+U finite-difference Γ-point phonons with their ground state (28 atoms, 3×3×3 k-mesh, spin-polarised): 7.4 min on 16 vCPUs (AMD EPYC).", "r²SCAN+U single point with Berry-phase polarisation, 5 runs (28 atoms, 3×3×3 k-mesh, spin-polarised): 23 to 25 s each on 4 vCPUs (AMD EPYC), summing to 2.0 min.", "r²SCAN+U single point with Berry-phase polarisation, 24 runs (28 atoms, 3×3×3 k-mesh, spin-polarised): 10 to 17 s each on 16 vCPUs (AMD EPYC), summing to 5.9 min.", "HSE06 single point (28 atoms, 2×2×2 k-mesh, spin-polarised): 81 s on 16 vCPUs (AMD EPYC).", "HSE06 DFPT permittivity and Born charges with their ground state (28 atoms, 2×2×2 k-mesh, further k-points of its own for the field's response, spin-polarised): 4.2 min on 16 vCPUs (AMD EPYC).", "Together these used 5.1 vCPU-hours."]}}